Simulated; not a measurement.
{"formula": "UB2", "space_group": "P6/mmm", "property": "relaxed structure and ground state", "method": {"name": "B3LYP", "program": "dft", "in_general": "The crystal is relaxed with density functional theory in a plane-wave PAW code, using B3LYP, a hybrid functional that was fitted to molecules, with a fifth of exact exchange, with spin. DFT starts from a learned potential's guess (PET-MAD or PET-OMat) where that lies near the starting structure, and from the starting structure too where the guess goes far. A few collinear magnetic orders are tried wherever a moment survives, and the relaxation keeps the starting symmetry unless such an order lowers it. All this is at 0 K, for perfectly ordered crystals, without zero-point energy, spin–orbit coupling, a Hubbard U or long-range dispersion forces. Here r²SCAN relaxes each crystal first and searches its magnetic orders. B3LYP then relaxes it again on a coarser k-mesh, and its energy is corrected to the usual mesh by the change that r²SCAN shows between the two. In HSE06, where we tested it, that leaves an error of about 2 meV per atom in an insulator, and up to 20 in a metal. Where both functionals give a crystal no moments and a gap of over 0.15 eV, and r²SCAN shows that the coarser mesh displaces its structure, that is corrected in the same way.", "caveats": ["Elemental U has several states of the f electrons in B3LYP, and we haven't checked that the lowest is found. So a formation energy is less sure than usual.", "The moments on uranium are the spins alone, without the orbital moment, which opposes the spin and is usually as large or larger. The real moments on uranium, and their order, may be quite different, and in many such metals they vanish."]}, "notes": ["The moments on uranium are the spins alone, without the orbital moment, which opposes the spin and is usually as large or larger. The real moments on uranium, and their order, may be quite different, and in many such metals they vanish.", "Uranium has no stable isotope, so this crystal is radioactive.", "B3LYP began from r²SCAN's result, and ran on a coarser k-mesh. Its energy is corrected to the usual mesh by the change that r²SCAN shows between the two, which in a metal leaves it uncertain by 5 to 20 meV per atom.", "Elemental U has several states of the f electrons in B3LYP, and we haven't checked that the lowest is found. So a formation energy is less sure than usual."], "values": {"volume_Å3_per_atom": 11.59, "density_g_per_cm3": 12.4, "formation_energy_eV_per_atom": -0.619, "band_gap_eV": 0.0, "magnetic_order": "antiferromagnetic", "net_spin_moment_μB_per_formula_unit": 0.0, "largest_atomic_spin_moment_μB": 1.18}, "structure": {"cell": {"a": 3.133, "c": 4.092}, "sites": [["U", "1a", 0, 0, 0], ["B", "2d", "1/3", "2/3", 0.5]], "relaxed_in": "B3LYP", "starting_structure": "a measured one from the Crystallography Open Database", "before_relaxation": {"space_group": "P6/mmm", "cell": {"a": 3.13, "c": 3.989}, "sites": [["U", "1a", 0, 0, 0], ["B", "2d", "1/3", "2/3", 0.5]]}}, "measured": ["Measured at an unlisted temperature: a = 3.130 Å and c = 3.989 Å (Toth et al., Monatshefte für Chemie - Chemical Monthly, 1961; COD 1510847). The relaxed volume is 2.8% larger."], "notes_on_the_results": {"notes": ["Relaxed UB₂: space group P6/mmm, 3 atoms in the primitive cell, 11.59 Å³ per atom, 12.40 g/cm³", "Neighbours: U has 12 B at 2.73 Å and 6 U at 3.13 Å. B has 3 B at 1.81 Å and 6 U at 2.73 Å.", "Formation energy: −0.619 eV per atom, from α-U (space group Cmcm) and α-rhombohedral B (space group R-3m).", "Magnetism: antiferromagnetic, with no net moment. Spins are parallel out to 3.13 Å, and opposed in all of the U–U pairs at 4.09 Å and in all at 5.15 Å. The spins form alternating (001) layers, 4.1 Å apart. The moments within atomic spheres, whose radii are about 0.4 of each atom's shortest bond and so grow with it, are U ±1.18 μB. r²SCAN puts a state with other moments lower, but this is the lowest that B3LYP reached. In r²SCAN itself, the best order with opposed spins lies 2.4 meV per U above parallel spins.", "A second start, with a U on the open shells, didn't converge in at least one of the states that were compared. So a lower state may have been missed, which can lie 0.2 eV per atom below this one. The d or f electrons can settle in several states. Started with a U on them, they end 46 meV per atom lower than from the usual start, before B3LYP moves any atom, and that state is given. The U itself isn't in the result.", "r²SCAN had relaxed the crystal to 11.14 Å³ per atom.", "Band gap (B3LYP): none, so it is a metal."]}, "run_times": {"this_calculation": ["r²SCAN single point, 12 runs: from 3 s (3 atoms, 1,296 k-points, light settings) to 44 s (12 atoms, 324 k-points, spin-polarised, light settings) on 4 vCPUs (AMD EPYC), summing to 2.7 min.", "r²SCAN single point, 4 runs (spin-polarised): from 8 s (6 atoms, 3,872 k-points) to 28 s (12 atoms, 648 k-points) on 16 vCPUs (AMD EPYC), summing to 59 s.", "r²SCAN relaxation (3 atoms, 1,296 k-points, spin-polarised, 6 steps): 28 s on 4 vCPUs (AMD EPYC).", "r²SCAN relaxation, 4 runs (spin-polarised, 5 steps): from 28 s (3 atoms, 7,744 k-points) to 75 s (12 atoms, 648 k-points) on 16 vCPUs (AMD EPYC), summing to 3.4 min.", "B3LYP single point, 5 runs (spin-polarised): from 51 s (3 atoms, 800 k-points) to 16 min (6 atoms, 400 k-points) on 16 vCPUs, summing to 23 min.", "PBEsol+U single point, 13 runs (spin-polarised): from 3 s (3 atoms, 100 k-points) to 11 s (6 atoms, 50 k-points) on 4 vCPUs (AMD EPYC), summing to 66 s.", "PBEsol+U search for the lowest filling of the orbitals, 2 runs (spin-polarised, light settings): 24 s (6 atoms, 50 k-points) and 28 s (3 atoms, 100 k-points) on 4 vCPUs (AMD EPYC).", "B3LYP single point, with its SCF unconverged, 2 runs (3 atoms, 800 k-points, spin-polarised): 29 s to 2.5 min each on 16 vCPUs.", "B3LYP relaxation (6 atoms, 400 k-points, spin-polarised, 6 steps): 15 min on 16 vCPUs (AMD EPYC).", "Together these used 13 vCPU-hours."]}}